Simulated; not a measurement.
{"formula": "Mg2SnGeP4", "space_group": "I-4", "property": "Seebeck coefficient against doping and temperature", "of": {"carriers": "holes"}, "method": {"name": "Boltzmann equation at a constant relaxation time, on r²SCAN's bands with spin–orbit coupling", "program": "The DFT code and BoltzTraP2 26.3.1"}, "notes": ["BoltzTraP2 interpolated the bands from 424 k-points that symmetry leaves distinct, and misses further points near the edges by about 1 meV.", "Each mass is that of one parabolic band with as many holes and the same conductivity or Seebeck coefficient.", "The values without an axis are for grains of all orientations side by side.", "While one sign of carrier conducts, the coefficient depends on how the relaxation time changes with energy, and not on its length. The second set of values has scattering in proportion to the density of states, which in doped crystals missed measurements by more, nearly always falling short, and sometimes had the wrong sign.", "Doping only moves the Fermi level in the static crystal's bands, which is crude at 10²¹ per cm³. Phonon drag and polarons are left out, and whether the crystal can be so doped or so heated isn't calculated.", "The remaining notes are on the crystal's structure and ground state.", "The gap in r²SCAN is typically 20 to 30% too narrow, by our tests."], "caution": "Some of these results are doubtful; see the notes after them.", "structure": {"cell": {"a": 5.827, "c": 11.085}, "sites": [["Mg", "2a", 0, 0, 0], ["Mg", "2c", 0, 0.5, 0.25], ["Sn", "2b", 0, 0, 0.5], ["Ge", "2d", 0, 0.5, 0.75], ["P", "8g", 0.2329, 0.2652, 0.6309]], "relaxed_in": "r²SCAN", "starting_structure": "a calculated one from the Open Quantum Materials Database"}, "values": {"net_doping_per_cm3": [1e+18, 1e+19, 1e+20, 1e+21], "seebeck_coefficient_microvolt_per_K": {"300 K": [506, 319, 171, 68], "600 K": [659, 462, 275, 121], "900 K": [729, 531, 336, 160]}, "seebeck_coefficient_with_scattering_by_density_of_states_microvolt_per_K": {"300 K": [360, 178, 68, 29], "600 K": [519, 324, 155, 52], "900 K": [610, 412, 226, 82]}, "seebeck_coefficient_by_axis_microvolt_per_K": {"a": {"300 K": [521, 331, 172, 68], "600 K": [661, 464, 275, 120], "900 K": [728, 530, 336, 159]}, "c": {"300 K": [483, 300, 170, 67], "600 K": [655, 459, 275, 123], "900 K": [730, 532, 338, 163]}}, "conductivity_over_relaxation_time_1e18_per_ohm_m_s": {"300 K": [0.045, 0.44, 4.0, 34], "600 K": [0.037, 0.37, 3.6, 31], "900 K": [0.031, 0.31, 3.1, 27]}, "conductivity_over_relaxation_time_by_axis_1e18_per_ohm_m_s": {"a": {"300 K": [0.04, 0.4, 3.9, 32], "600 K": [0.035, 0.35, 3.4, 30], "900 K": [0.03, 0.3, 2.9, 26]}, "c": {"300 K": [0.054, 0.51, 4.2, 36], "600 K": [0.041, 0.4, 3.9, 34], "900 K": [0.034, 0.34, 3.4, 30]}}, "undoped_seebeck_coefficient_microvolt_per_K": {"900 K": -101}, "undoped_seebeck_coefficient_with_scattering_by_density_of_states_microvolt_per_K": {"900 K": -1}, "undoped_seebeck_coefficient_by_axis_microvolt_per_K": {"a": {"900 K": -109}, "c": {"900 K": -85}}, "undoped_conductivity_over_relaxation_time_1e18_per_ohm_m_s": {"900 K": 0.00011}, "undoped_conductivity_over_relaxation_time_by_axis_1e18_per_ohm_m_s": {"a": {"900 K": 0.00011}, "c": {"900 K": 0.00012}}, "undoped_carriers_of_each_sign_per_cm3": {"900 K": 1600000000000000.0}, "fermi_level_below_the_valence_band_top_eV": {"300 K": [-0.07, -0.01, 0.07, 0.22], "600 K": [-0.23, -0.11, 0.02, 0.19], "900 K": [-0.42, -0.24, -0.06, 0.16]}, "conductivity_mass_in_electron_masses": {"300 K": [0.63, 0.64, 0.71, 0.83], "600 K": [0.76, 0.76, 0.79, 0.91], "900 K": [0.9, 0.9, 0.91, 1.0]}, "seebeck_mass_in_electron_masses": {"300 K": [1.1, 1.2, 1.6, 2.3], "600 K": [1.8, 1.8, 1.9, 2.3], "900 K": [2.1, 2.1, 2.1, 2.2]}, "highest_power_factor_over_relaxation_time_1e10_W_per_m_K2_s": {"300 K": 16, "600 K": 46, "900 K": 70}, "doping_at_that_power_factor_per_cm3": {"300 K": 6e+20, "600 K": 8e+20, "900 K": 1e+21}, "seebeck_coefficient_at_that_power_factor_microvolt_per_K": {"300 K": 85, "600 K": 132, "900 K": 160}, "with_a_coefficient_of_at_least_100_microvolt_per_K": {"highest_power_factor_over_relaxation_time_1e10_W_per_m_K2_s": {"300 K": 16}, "doping_at_that_power_factor_per_cm3": {"300 K": 4e+20}, "seebeck_coefficient_at_that_power_factor_microvolt_per_K": {"300 K": 101}}, "gap_of_these_bands_eV": 1.87}, "ground_state": {"method": "r²SCAN", "program": "dft", "energy_above_hull_meV_per_atom": 7, "magnetic_order": "none"}, "notes_on_the_results": {"notes": ["The bands have a gap of 1.87 eV, against a gap of 1.88 eV without spin–orbit coupling.", "Within 0.3 eV of their top, the valence bands have maxima at Γ (one valley), at Γ (one valley, 0.10 eV lower) and at Γ (one valley, 0.16 eV lower).", "The undoped values hang on the gap, and the coefficient above all on the assumption that electrons and holes have the same relaxation time. At 900 K they hold only for a perfect crystal, since a real one's defects can outnumber so few carriers. At 900 K the coefficient can be tens of μV/K off, since the sums count no state over 18 kT from the Fermi level. At 300 and 600 K the gap is too wide for the sums to give them.", "The highest power factor is sought among the dopings of 10¹⁷ to 10²¹ per cm³ that give the coefficient the carriers' own sign, and leave the Fermi level within 0.5 eV of the gap. At 900 K it is still rising at one of those limits. At 300 K its coefficient is under 100 μV/K in size, so the carriers' own conduction of heat would leave a poor thermoelectric."], "on_the_method": {"known_error": "In our only tests with gaps over 1 eV in r²SCAN, on three oxides and TiCoSb, whose gaps reach 2.2 eV, it fell short of all 14 measured coefficients, typically by a third."}}, "run_times": {"this_property": ["r²SCAN+SOC single point with band energies, 2 runs (8 atoms, 4×4×4 k-mesh): 16 s (bands at 3 k-points) and 28 s (bands at 34 k-points) on 4 vCPUs (Intel Xeon 6975P-C).", "r²SCAN+SOC single point with band energies (8 atoms, 4×4×4 k-mesh, bands at 158 k-points): 34 s on 16 vCPUs (AMD EPYC).", "r²SCAN+SOC single point with band energies (8 atoms, 4×4×4 k-mesh, bands at 265 k-points): 4 s on one H100 GPU.", "BoltzTraP2, band interpolation and Boltzmann transport (8 atoms, 18 bands, 424 irreducible k-points): 15 s on 4 vCPUs (AMD EPYC).", "BoltzTraP2, band interpolation and search for valleys (8 atoms, 18 bands, 424 irreducible k-points): 17 s on 4 vCPUs (Intel Xeon).", "Together these used 14 vCPU-minutes and 4 s of an H100."]}}